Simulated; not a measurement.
{"formula": "YRh7", "space_group": "Fm-3m", "property": "electric field gradients and quadrupole couplings", "method": {"name": "r²SCAN", "program": "dft", "known_error": "In our tests on 74 crystals, 83 quadrupole couplings of various elements lay typically 10% from the measured ones, and within 25% four times in five, though small ones can be far off."}, "notes": ["The gradients are for atoms at rest. Vzz is the tensor's principal value of largest size. A site's number counts its element's sites in the structure's order."], "caution": "Some of these results are doubtful; see the notes after them.", "structure": {"cell": {"a": 7.792}, "sites": [["Y", "4a", 0, 0, 0], ["Rh", "4b", 0.5, 0.5, 0.5], ["Rh", "24d", 0, 0.25, 0.25]], "relaxed_in": "r²SCAN", "starting_structure": "a calculated one from the Alexandria database"}, "values": {"sites": {"Y": {"Vzz_1e21_V_per_m2": 0.0}, "Rh1": {"Vzz_1e21_V_per_m2": 0.0}, "Rh2": {"Vzz_1e21_V_per_m2": 2.45, "asymmetry": 0.89, "Vzz_axis": "along ⟨110⟩ (towards a neighbouring Y)"}}}, "ground_state": {"method": "r²SCAN", "program": "dft", "energy_above_hull_meV_per_atom": 47, "magnetic_order": "none"}, "notes_on_the_results": {"notes": ["By Löwdin's projections, Rh2's d orbitals hold 8.24 electrons, and dxy + dx²−y² − (dxz + dyz)/2 − dz² is −0.24, with z along the axis of Vzz. These counts move charge from anions to cations, so they compare only between sites with like neighbours, and to about 0.03 electron. A positive imbalance makes Vzz more positive, but uneven p orbitals, which aren't counted, often outweigh it.", "Where the asymmetry is near 1, Vzz's sign and axis say little."]}, "run_times": {"this_property": ["r²SCAN single point with electric field gradients, 2 runs (8 atoms): 12 s (12×12×12 k-mesh) and 18 s (15×15×15 k-mesh) on 4 vCPUs (AMD EPYC).", "r²SCAN single point (8 atoms, 9×9×9 k-mesh): 7 s on 4 vCPUs (AMD EPYC).", "Together these used 2.5 vCPU-minutes."]}}